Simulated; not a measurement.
{"formula": "SrBi2SnS6", "space_group": "R3", "property": "orbital make-up of the electronic states", "method": {"name": "r²SCAN+rVV10, with Löwdin's projections of the states", "program": "our DFT code", "known_error": "In our tests on 61 crystals, our DFT code and VASP agreed within 0.05 eV on a centre and 1 point on a share nine times in ten, but another choice of orbitals often changes a share by 10 to 60% of itself, and typically moves a centre by 0.1 eV, or by 0.3 for an early metal's d and 0.7 for a metal's p."}, "notes": ["Our DFT code projects the states on free atoms' orbitals, made orthogonal by Löwdin's method, and our own script averages over energy, so counts and shares are approximate.", "A shell's centre is the mean energy of the middle 80% of its filled states, over all its element's atoms, and its marks are the means around their 10% and 90% points. Its count includes its share of the bonds, so a formally empty shell has one too.", "Energies are from the valence-band top, and states are counted down to −17 eV. A shell may have gaps between its marks, so its centre is a mean and needn't be a level. Weight in a distant band can pull a mark far out, and the centre too.", "The shares of the highest filled and the lowest empty state are means over any states that are degenerate with them. Those within 0.3 eV can differ, since a flatter band nearby can outweigh that state.", "The rest of the states lies in shells that aren't named, such as most elements' outer s, or in no orbital, as between the atoms. Most metals' empty p shells aren't projected on, so their neighbours' counts and shares take in part of that weight.", "The empty d shell of Sr is projected on for the shares, and not for the counts.", "The d shell of Sr is wide enough to take in part of the neighbours' states, so its weight in the filled states can be too high.", "These states are calculated without spin–orbit coupling, which would split Bi 6p and Sn 5p.", "The remaining notes are on the crystal's structure and ground state.", "Without spin–orbit coupling, the gap in r²SCAN+rVV10 of a compound of Pb, Bi or Po can be far wider than the real one, as it is in PbTe and Bi₂Te₃.", "With spin–orbit coupling a gap in r²SCAN+rVV10 is usually too narrow, so it needn't be nearer the real one than the gap without."], "structure": {"cell": {"a": 7.027, "c": 18.532}, "sites": [["Sr", "3a", 0, 0, 0], ["Bi", "3a", 0, 0, 0.2047], ["Bi", "3a", 0, 0, 0.7132], ["Sn", "3a", 0, 0, 0.5136], ["S", "9b", 0.0382, 0.3371, 0.1102], ["S", "9b", 0.0629, 0.6836, 0.272]], "relaxed_in": "r²SCAN+rVV10", "starting_structure": "a calculated one from the Alexandria database"}, "values": {"filled_shells": {"Bi 6s": {"electrons_per_atom": 2.0, "centre_eV": -10.05, "lower_mark_eV": -13.5, "upper_mark_eV": -2.9}, "Bi 6p": {"electrons_per_atom": 2.1, "centre_eV": null, "lower_mark_eV": null, "upper_mark_eV": -2.0}, "Sn 5s": {"electrons_per_atom": 1.2, "centre_eV": -8.18, "lower_mark_eV": -13.7, "upper_mark_eV": -6.2}, "Sn 5p": {"electrons_per_atom": 1.9, "centre_eV": null, "lower_mark_eV": null, "upper_mark_eV": -2.6}, "S 3p": {"electrons_per_atom": 4.8, "centre_eV": -2.23, "lower_mark_eV": -4.9, "upper_mark_eV": -0.7}}, "shares_within_0.3_eV_of_the_valence_band_top_percent": {"S 3p": 79, "Bi 6s": 14, "Sr 4d": 2, "Bi 6p": 2, "the rest": 3}, "shares_within_0.3_eV_of_the_conduction_band_bottom_percent": {"S 3p": 43, "Sn 5s": 28, "Bi 6p": 13, "Sr 4d": 6, "Sn 5p": 1, "the rest": 10}, "shares_of_the_highest_filled_state_percent": {"S 3p": 78, "Bi 6s": 16, "Bi 6p": 1, "Sr 4d": 1, "Sn 5p": 1, "the rest": 4}, "shares_of_the_lowest_empty_state_percent": {"S 3p": 41, "Sn 5s": 25, "Bi 6p": 16, "Sr 4d": 8, "Sn 5p": 1, "the rest": 10}}, "ground_state": {"method": "r²SCAN+rVV10", "program": "our DFT code", "energy_above_hull_meV_per_atom": 90, "magnetic_order": "none"}, "notes_on_the_results": {"notes": ["Part of Bi 6p lies far down, among the s bands, which pull its lower mark down to −11.9 eV, and can pull its centre too, which comes out at −4.35 eV, so neither is given as a value.", "Part of Sn 5p lies far down, among the s bands, which pull its lower mark down to −12.9 eV, and can pull its centre too, which comes out at −6.33 eV, so neither is given as a value."]}, "run_times": {"this_property": ["Our DFT code, r²SCAN+rVV10 single point with density of states, 2 runs (10 atoms, 5×5×5 k-mesh, 10×10×10 k-mesh for the density of states): 25 to 34 s each on 16 vCPUs (AMD EPYC).", "Of these, the runs added for the analysis of the shells (methods run: r²SCAN+rVV10) used 6.7 vCPU-minutes.", "Of these, the runs added for the analysis of the band edges (methods run: r²SCAN+rVV10) used 9.1 vCPU-minutes.", "A calculation may also rest on runs that weren't added for it."]}}